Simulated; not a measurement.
{"guest": "S", "face": "W(100)", "about": "S in place of W, from the face inwards. That bears on whether it gathers at the face of a growing film of W, or is buried in it.", "method": "Plane-wave PAW DFT in VASP 6.6.1, with its usual datasets at 450 eV. rev-vdW-DF2 made the structures, from the proposals of the learned potential PET-MAD. RPBE, BEEF-vdW and r²SCAN+rVV10 are single points on those, with all lengths scaled to each one's own lattice. The face is an ideal one, in a small cell with no other defect, and energies are electronic unless they say otherwise. The slab is W56, 9.4 Å thick with its lowest 16 atoms held, in a cell of 0.81 nm² by 23 Å. Its k-mesh is 3×3 for structures and 4×4 shifted for energies, which are extrapolated from a Gaussian smearing of 0.2 eV, and have a dipole correction. The slab's runs have no spin, and each state was tested for a magnet from one start in rev-vdW-DF2. Against rev-vdW-DF2's, lengths are +0.8% in RPBE, +0.5% in BEEF-vdW, -0.1% in r²SCAN+rVV10. The guest is counted from H2S less H2, in the gas, and the atom that it replaces from solid W.", "search": "One W atom was replaced in each of 4 of its planes. At each site, PET-MAD relaxed 32 starts up to 1.5 Å off the site, and DFT the lowest one or two that stayed within 2.4 Å of it and left the other atoms on theirs. Any structure in which whole planes of the film had slid was set aside, even if lower, since these values are for the unfaulted film. The guest may be lower between the atoms, on top of the face, or where a neighbour has filled the site, none of which is sought here, and nor is any barrier.", "known_errors": ["Our check against measurements, mostly quoted ones, had only lone atoms in pure metals, with no halogen and only two on a lattice site. It added the interstitials' zero-point energies. For the deepest H's energy against the enthalpy of solution in the bulk, in 14 cases (H), rev-vdW-DF2 was off by a mean 0.11 eV (24% of their mean size), and by 21% in the changes between them, which met our mark. The first figure is 42% in RPBE, 52% in BEEF-vdW and 23% in r²SCAN+rVV10. For the face's state against the deepest, beside the enthalpy of segregation, in 15 cases (C, S, Si and H), rev-vdW-DF2 was off by a mean 0.29 eV (23% of their mean size), and by 56% in the changes between them, which missed our mark. The first figure is 25% in RPBE, 25% in BEEF-vdW and 30% in r²SCAN+rVV10. Those on a lattice site were off by 0.70 eV (50%) and 0.75 eV (79%), against measurements that we had marked beforehand as weak.", "In random samples, the differences between a case's states and tops moved by a mean 0.01 eV (1% of their mean size) and at most 0.10 eV, in 174 cases, with two more k-points each way in rev-vdW-DF2. Lone atoms' formation energies then moved by a mean 0.01 eV (1% of their mean size) and at most 0.14 eV, in 171 cases. The Bader charges' grid wasn't tested.", "Our DFT code, a second code with its own datasets, differed on the energies between states and tops by a mean 0.02 eV (1% of their mean size) and at most 0.14 eV, in 122 cases, and in r²SCAN+rVV10 by a mean 0.02 eV (1% of their mean size) and at most 0.15 eV, in 122 cases. It didn't repeat the formation energies.", "On lattice sites, a larger slab moved those differences in rev-vdW-DF2 by a mean 0.11 eV (13% of their mean size) and at most 0.53 eV, in 18 cases, and the formation energies by a mean 0.09 eV (5% of their mean size) and at most 0.59 eV, in 20 cases.", "Between the atoms, a larger slab moved those differences in rev-vdW-DF2 by a mean 0.08 eV (4% of their mean size) and at most 0.37 eV, in 9 cases, and the formation energies by a mean 0.05 eV (4% of their mean size) and at most 0.20 eV, in 9 cases.", "With three times the starts, on the same potential, 1 of 119 states and 1 of 15 tops were new or over 0.05 eV lower."], "sites": [{"site_under_the_outermost_atoms_Å": 0.0, "the_guest_lies": "beside or over the vacancy, rather than in it", "formation_energy_eV": {"rev-vdW-DF2": -2.05, "RPBE": -1.51, "BEEF-vdW": -1.84, "r²SCAN+rVV10": -1.97, "range": "0.54 eV, 29% of their mean size", "signs": "agree"}, "energy_over_that_at_4.6_Å_eV": {"rev-vdW-DF2": -4.67, "RPBE": -4.8, "BEEF-vdW": -4.87, "r²SCAN+rVV10": -5.19, "range": "0.52 eV, 11% of their mean size", "signs": "agree"}, "in_rev-vdW-DF2": {"move_off_the_site_Å": 1.47, "height_over_the_clean_face's_outermost_atoms_Å": 0.48, "nearest_neighbours_Å": {"W": [2.39, 2.47, 2.48]}, "bader_charge_e": -0.81, "largest_move_of_a_film_atom_Å": 0.4, "it_and_its_neighbours_Å": "S 0.00 0.00 0.48; W 1.69 -1.64 0.07; W -0.85 -1.38 -1.38; W 1.40 0.85 -1.38"}}, {"site_under_the_outermost_atoms_Å": 1.5, "outcome": "No minimum was found with the guest on that site. DFT's starts ended 4 with the guest over 2.4 Å from the site."}, {"site_under_the_outermost_atoms_Å": 3.1, "the_guest_lies": "in the site", "formation_energy_eV": {"rev-vdW-DF2": 1.9, "RPBE": 2.62, "BEEF-vdW": 2.34, "r²SCAN+rVV10": 2.48, "range": "0.72 eV, 31% of their mean size", "signs": "agree"}, "energy_over_that_at_4.6_Å_eV": {"rev-vdW-DF2": -0.72, "RPBE": -0.68, "BEEF-vdW": -0.68, "r²SCAN+rVV10": -0.74, "range": "0.06 eV, 9% of their mean size", "signs": "agree"}, "in_rev-vdW-DF2": {"move_off_the_site_Å": 0.53, "height_over_the_clean_face's_outermost_atoms_Å": -3.6, "nearest_neighbours_Å": {"W": [2.45, 2.47, 2.47, 2.49, 2.68, 2.98]}, "bader_charge_e": -0.89, "largest_move_of_a_film_atom_Å": 0.08, "it_and_its_neighbours_Å": "S 0.00 0.00 -3.60; W -2.22 0.00 -4.65; W 0.03 -2.24 -4.64; W 0.03 2.24 -4.64; W 2.27 0.00 -4.62; W 0.04 0.00 -6.28; W -2.13 0.00 -1.51"}}, {"site_under_the_outermost_atoms_Å": 4.6, "the_guest_lies": "in the site", "formation_energy_eV": {"rev-vdW-DF2": 2.62, "RPBE": 3.29, "BEEF-vdW": 3.03, "r²SCAN+rVV10": 3.22, "range": "0.67 eV, 22% of their mean size", "signs": "agree"}, "in_rev-vdW-DF2": {"move_off_the_site_Å": 0.48, "height_over_the_clean_face's_outermost_atoms_Å": -4.16, "nearest_neighbours_Å": {"W": [2.45, 2.48, 2.48, 2.5, 2.76]}, "bader_charge_e": -0.87, "largest_move_of_a_film_atom_Å": 0.07, "it_and_its_neighbours_Å": "S 0.00 0.00 -4.16; W 2.20 0.00 -3.09; W 0.01 2.23 -3.10; W 0.01 -2.23 -3.10; W -2.27 0.00 -3.10; W -0.05 0.00 -1.40"}}], "doubts": ["Some of these results are doubtful; see the notes after them."], "notes_on_the_results": {"doubts": ["The state at 0.0 Å isn't the lowest that was found. A structure with the guest over 2.4 Å from the site lies 1.13 eV lower, in rev-vdW-DF2 on the structures' mesh, and such structures weren't sought for themselves."]}, "run_times": ["rev-vdW-DF2 single points on a crystal at several volumes in VASP (1 atoms): 403 s on 16 vCPUs (AMD EPYC).", "RPBE single points on a crystal at several volumes in VASP (1 atoms): 21 s on 16 vCPUs (AMD EPYC).", "BEEF-vdW single points on a crystal at several volumes in VASP (1 atoms): 228 s on 16 vCPUs (Intel Xeon).", "r²SCAN+rVV10 single points on a crystal at several volumes in VASP (1 atoms): 94 s on 16 vCPUs (AMD EPYC).", "a search with the learned potential PET-MAD, 5 runs (56 atoms): 56 to 100 s each on 16 vCPUs (AMD EPYC).", "rev-vdW-DF2 relaxation of a slab in VASP, with the learned potential PET-MAD choosing the steps, 13 runs (56 atoms): 1,185 to 6,455 s each on 16 vCPUs (AMD EPYC, Intel Xeon).", "rev-vdW-DF2 single point on a slab in VASP, with Bader's charges by critic2, 4 runs (56 atoms): 825 to 1,217 s each on 16 vCPUs (AMD EPYC).", "RPBE, BEEF-vdW and r²SCAN+rVV10 single points on a slab in VASP, 4 runs (56 atoms): 4,228 to 5,885 s each on 16 vCPUs (AMD EPYC, Intel Xeon).", "rev-vdW-DF2 test for spin in VASP, 4 runs (56 atoms): 2,167 to 3,962 s each on 16 vCPUs (AMD EPYC, Intel Xeon).", "rev-vdW-DF2 relaxation of a molecule, and its single points in four functionals, in VASP, 2 runs (2 to 3 atoms): 132 to 206 s each on 16 vCPUs (AMD EPYC)."]}